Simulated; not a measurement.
{"formula": "TlAgSbTe3", "space_group": "P2_1/m", "property": "plasma frequency and Fermi velocity", "method": {"name": "r²SCAN+rVV10", "program": "The DFT code and BoltzTraP2 26.3.1", "known_error": "In our tests on 28 metals, its plasma frequencies missed the measured ones by 13% in the median and were mostly too high, most of all in the magnets Fe and FeSn, at 1.7 and 2.6 times the measured."}, "notes": ["BoltzTraP2 interpolated the bands from 1131 irreducible k-points. The sums over the Fermi surface are at 300 K, without spin–orbit coupling. The plasma frequency is Drude's, unscreened. All electrons are taken to have one mean free path λ, which isn't calculated. Correlations that make electrons heavier are left out."], "structure": {"cell": {"a": 9.246, "b": 4.249, "c": 9.822, "beta": 104.06}, "sites": [["Tl", "2e", 0.191, 0.25, 0.2591], ["Ag", "2e", 0.0665, 0.25, 0.5858], ["Sb", "2e", 0.6701, 0.25, 0.1362], ["Te", "2e", 0.1068, 0.25, 0.8834], ["Te", "2e", 0.5537, 0.25, 0.8271], ["Te", "2e", 0.7496, 0.25, 0.4603]], "relaxed_in": "r²SCAN+rVV10", "starting_structure": "a calculated one from the Alexandria database"}, "values": {"plasma_frequency_eV": 1.89, "rms_fermi_velocity_1e5_m_per_s": 3.25, "resistivity_times_mean_free_path_1e-16_ohm_m2": 47.5, "lowest_plasma_frequency_eV": 1.39, "highest_plasma_frequency_eV": 2.45, "resistivity_times_mean_free_path_along_best_axis_1e-16_ohm_m2": 29.4, "resistivity_times_mean_free_path_along_worst_axis_1e-16_ohm_m2": 81.7}, "ground_state": {"method": "r²SCAN+rVV10", "program": "dft", "energy_above_hull_meV_per_atom": 44, "magnetic_order": "none"}, "notes_on_the_results": {"notes": ["The plasma frequency is 2.45 eV along b, 1.67 at 8° from the normal to the ab plane and 1.39 at 8° from a, with a root mean square of 1.89. On their own k-mesh, these sums have 0.40 states per eV and atom at the Fermi level.", "The resistivity times λ is 29.4 × 10⁻¹⁶ Ω m² along b, 58.9 at 9° from the normal to the ab plane and 81.7 at 9° from a, with a harmonic mean of 47.5."]}, "run_times": {"this_property": ["r²SCAN+rVV10 single point with band energies, 7 runs (12 atoms, 120 k-points): from 20 s (bands at 162 k-points) to 84 s (bands at 1,131 k-points) on 16 vCPUs (Intel Xeon), summing to 6.7 min.", "BoltzTraP2, band interpolation and Boltzmann transport, 4 runs (12 atoms): from 2 s (5 bands, 64 irreducible k-points) to 5 s (6 bands, 1,131 irreducible k-points) on 4 vCPUs (AMD EPYC), summing to 11 s.", "Together these used 1.8 vCPU-hours."]}}